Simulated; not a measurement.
{"material": "amorphous Hf₈₂Zr₁₈ oxide", "family": "optical oxide films and glasses", "design": {"base": "Hf", "second": "Zr", "second_percent": 18, "third": null, "third_percent": 0, "fourth": null, "fourth_percent": 0}, "nominal_atomic_percent": {"Hf": 27.33, "O": 66.67, "Zr": 6.0}, "method": "One cell of this glass, which learned potentials quenched from the melt and DFT then relaxed. One cell's values scatter about the glass's. Springs kept the hot anions from pairing. So fast a quench leaves more disorder than a real glass has, and the composition may really crystallise or unmix. VASP then calculated the cells in r²SCAN+rVV10 at one k-point, without spin. A cell counts as relaxed if no force is over 0.15 eV/Å. A learned potential proposes how the ions follow a strain or a field, and directions in which it slides are pinned. That can leave one cell's modulus a fifth too high. The moduli are Voigt's averages, an upper bound. Neighbours are counted within 1.32 times the cation's usual distance to its three nearest anions, and their means are over the cations. The mean bond length averages each kind of bond's median. The formation energy is from the elements' crystals and molecules, whose runs had their own cutoff and k-meshes, with no correction. The electrons' responses are plain r²SCAN's. The spectrum is of independent electrons on a finer mesh, with the empty bands raised by HSE06's shift. Tauc's line is fitted where α is 30,000 to 200,000 per cm, and no gap is given where it ends well below the cells' lowest transitions. The index is at 633 nm, from ε∞ in a finite field, with that spectrum's dispersion.", "check_against_measurements": {"summary": "Against measurements on dense films and bulk glasses of oxides and oxynitrides, this method's mean error, and its root-mean-square error in a change, were: density 1% low and 5% (45 cases); Young's modulus 18% low and 21% (29 cases); index 1% high and 3% (34 cases); dielectric constant κ 3% low and 37% (76 cases); Tauc gap 13% low and 23% (31 cases, and 1 with no value). Over amorphous materials of all sorts, they were 1% high and 2% for 50 bond lengths, and 1% high and 13% for 53 coordination numbers. No formation energy or thermal conductivity was compared.", "properties": {"density": {"bar": "met", "least_change_taken_as_resolved": "12%"}, "Young's modulus": {"bar": "missed, with an error in a change of 21% (23% among films), against a bar of 11% and 64% for predicting no change", "least_change_taken_as_resolved": "26%"}, "refractive index": {"bar": "missed, with an error in a change of 4.1% among films, against a bar of 3.5% and 19% for predicting no change", "least_change_taken_as_resolved": "7%"}, "dielectric constant κ": {"bar": "missed, with an error in a change of 37% (45% among films), against a bar of 15% and 90% for predicting no change", "least_change_taken_as_resolved": "57%"}, "Tauc gap": {"bar": "missed, with an error in a change of 23%, against a bar of 9% and 39% for predicting no change", "least_change_taken_as_resolved": "26%"}, "mean bond length": {"bar": "missed, with an error in a change of 2.7% among films, against a bar of 2% and 22% for predicting no change", "least_change_taken_as_resolved": "4%"}, "mean coordination number": {"bar": "missed, with an error in a change of 13% (15% among films), against a bar of 10% and 69% for predicting no change", "least_change_taken_as_resolved": "17%"}}}, "atoms_in_the_cell": {"Hf": 27, "O": 66, "Zr": 6}, "density_g_per_cm3": 8.806, "youngs_modulus_gpa": 138.504, "mean_coordination": 6.394, "mean_bond_length_angstrom": 2.112, "formation_energy_ev_per_atom": -3.714, "static_dielectric_constant": 22.069, "refractive_index": 2.122, "tauc_gap_ev": 5.185, "bulk_modulus_gpa": 132.907, "shear_modulus_gpa": 52.214, "electronic_dielectric_constant": 4.366, "hse06_gap_between_levels_at_gamma_ev": 4.939, "failures": [], "structure_from_the_learned_potential": {"cubic_cell_side_angstrom": 10.692, "positions_angstrom": {"Hf": [[3.122, 5.486, 1.303], [5.834, 7.498, 10.544], [1.635, 0.939, 10.406], [0.621, 3.764, 5.515], [5.415, 5.235, 7.258], [3.499, 10.189, 5.036], [2.878, 3.397, 8.692], [9.711, 1.563, 8.3], [1.901, 6.52, 7.593], [4.167, 0.027, 1.801], [8.811, 10.285, 5.136], [9.613, 7.731, 1.532], [8.602, 6.811, 4.964], [6.673, 10.673, 9.781], [2.021, 8.158, 10.483], [0.228, 4.618, 10.417], [5.579, 5.366, 3.935], [6.399, 8.263, 7.074], [3.816, 3.076, 5.595], [0.864, 10.044, 2.69], [0.764, 9.267, 6.457], [6.482, 1.66, 4.067], [1.697, 2.518, 2.597], [9.013, 1.089, 1.985], [1.36, 7.052, 4.164], [9.226, 4.39, 2.924], [4.923, 2.822, 0.811]], "O": [[8.252, 7.799, 3.052], [2.728, 6.186, 3.127], [9.335, 3.475, 9.285], [9.994, 0.027, 6.814], [5.466, 0.65, 8.144], [4.694, 4.371, 2.291], [7.585, 5.31, 3.666], [8.588, 6.899, 7.102], [8.905, 5.873, 9.415], [0.473, 1.217, 1.603], [2.369, 10.527, 6.712], [1.446, 4.18, 1.479], [5.052, 0.768, 0.116], [2.378, 9.888, 1.134], [2.143, 3.052, 6.784], [9.738, 9.764, 1.779], [4.582, 1.211, 5.376], [10.19, 0.368, 3.93], [2.376, 3.323, 4.276], [3.767, 4.098, 10.46], [3.456, 5.308, 8.004], [8.011, 2.572, 3.222], [2.032, 9.93, 9.424], [7.798, 1.317, 8.566], [7.368, 8.753, 5.299], [5.934, 6.766, 8.486], [4.832, 9.871, 3.573], [5.325, 9.109, 9.265], [4.697, 9.212, 6.504], [1.705, 9.232, 4.362], [5.205, 1.679, 2.544], [3.853, 7.242, 0.542], [0.521, 5.142, 8.342], [0.279, 7.991, 7.872], [5.449, 7.159, 3.265], [6.504, 5.735, 0.449], [9.491, 5.587, 1.163], [9.379, 4.927, 5.556], [10.614, 8.067, 10.418], [10.076, 2.935, 6.871], [7.598, 10.684, 3.378], [6.371, 6.425, 5.854], [10.662, 3.181, 3.67], [7.146, 4.111, 7.683], [2.189, 7.77, 6.049], [3.096, 1.412, 8.985], [7.841, 0.579, 0.561], [10.211, 6.214, 3.603], [5.985, 3.311, 5.156], [4.257, 5.066, 5.48], [7.729, 9.244, 8.274], [1.651, 6.083, 10.549], [2.586, 0.649, 3.37], [10.515, 0.58, 9.722], [1.267, 5.599, 5.706], [7.921, 8.094, 0.036], [2.931, 7.89, 8.692], [6.52, 3.027, 10.424], [5.694, 9.197, 1.214], [1.212, 2.945, 9.795], [3.014, 1.851, 1.126], [7.468, 1.028, 5.816], [9.2, 3.208, 1.181], [4.701, 3.207, 7.527], [10.012, 8.462, 5.191], [0.862, 8.0, 2.235]], "Zr": [[9.141, 4.816, 7.592], [7.9, 4.405, 10.616], [3.735, 10.113, 8.288], [6.458, 2.099, 7.237], [9.133, 7.863, 8.97], [6.515, 8.786, 3.021]]}}, "structure_relaxed_by_dft": {"cubic_cell_side_angstrom": 10.659, "positions_angstrom": {"Hf": [[3.111, 5.46, 1.293], [5.805, 7.468, 10.501], [1.624, 0.942, 10.379], [0.614, 3.755, 5.477], [5.406, 5.218, 7.234], [3.498, 10.135, 5.028], [2.816, 3.41, 8.648], [9.708, 1.569, 8.294], [1.905, 6.507, 7.565], [4.161, 0.029, 1.789], [8.791, 10.256, 5.138], [9.598, 7.677, 1.562], [8.555, 6.79, 4.948], [6.664, 10.659, 9.74], [2.016, 8.145, 10.462], [0.216, 4.626, 10.395], [5.533, 5.358, 3.92], [6.388, 8.244, 7.072], [3.8, 3.064, 5.581], [0.865, 10.016, 2.684], [0.772, 9.243, 6.441], [6.439, 1.624, 4.062], [1.695, 2.509, 2.593], [8.981, 1.083, 2.001], [1.358, 7.036, 4.154], [9.165, 4.362, 2.931], [4.895, 2.807, 0.776]], "O": [[8.225, 7.777, 3.058], [2.732, 6.153, 3.133], [9.306, 3.454, 9.246], [9.978, 0.028, 6.808], [5.448, 0.668, 8.12], [4.67, 4.349, 2.272], [7.532, 5.311, 3.64], [8.57, 6.874, 7.085], [8.949, 5.843, 9.397], [0.465, 1.212, 1.6], [2.374, 10.511, 6.688], [1.435, 4.171, 1.469], [5.007, 0.747, 0.088], [2.367, 9.863, 1.127], [2.117, 3.04, 6.749], [9.704, 9.718, 1.802], [4.574, 1.21, 5.355], [10.177, 0.38, 3.936], [2.373, 3.335, 4.253], [3.724, 4.084, 10.419], [3.461, 5.306, 7.989], [7.978, 2.563, 3.251], [2.019, 9.906, 9.386], [7.799, 1.306, 8.533], [7.353, 8.729, 5.293], [5.929, 6.74, 8.465], [4.87, 9.897, 3.58], [5.341, 9.075, 9.209], [4.7, 9.198, 6.485], [1.708, 9.207, 4.353], [5.198, 1.687, 2.505], [3.837, 7.22, 0.544], [0.576, 5.073, 8.303], [0.299, 7.95, 7.853], [5.418, 7.159, 3.256], [6.444, 5.674, 0.408], [9.46, 5.545, 1.162], [9.337, 4.898, 5.497], [10.583, 8.06, 10.409], [10.04, 2.929, 6.835], [7.597, 10.65, 3.378], [6.357, 6.407, 5.833], [10.625, 3.163, 3.64], [7.141, 4.118, 7.677], [2.225, 7.756, 6.024], [3.075, 1.434, 8.953], [7.791, 0.566, 0.589], [10.168, 6.217, 3.561], [5.961, 3.308, 5.135], [4.229, 5.054, 5.471], [7.728, 9.227, 8.254], [1.636, 6.08, 10.515], [2.584, 0.65, 3.361], [10.463, 0.547, 9.717], [1.236, 5.6, 5.689], [7.885, 8.031, 0.059], [2.931, 7.875, 8.669], [6.482, 2.971, 10.317], [5.65, 9.162, 1.201], [1.162, 2.916, 9.762], [3.003, 1.847, 1.119], [7.436, 1.012, 5.807], [9.109, 3.173, 1.183], [4.677, 3.206, 7.51], [9.996, 8.433, 5.178], [0.887, 7.973, 2.227]], "Zr": [[9.134, 4.802, 7.555], [7.858, 4.354, 10.554], [3.731, 10.101, 8.276], [6.446, 2.109, 7.223], [9.121, 7.846, 8.961], [6.501, 8.77, 2.999]]}}, "run_times": ["melt and quench on the learned potential PET-MAD-S 1.6 (with VASP's single points, to correct its pressure), 6 runs (99 to 102 atoms): 6,757 to 12,767 s each on 4 vCPUs (AMD EPYC).", "r²SCAN+rVV10 relaxation in VASP, 6 runs (99 to 102 atoms): 254 to 816 s each on 16 vCPUs (AMD EPYC, Intel Xeon).", "r²SCAN response to a field in VASP, 4 runs (99 atoms): 890 to 2,218 s each on 16 vCPUs (AMD EPYC, Intel Xeon).", "r²SCAN+rVV10 force constants in VASP, 4 runs (99 atoms): 516 to 883 s each on 16 vCPUs (AMD EPYC).", "r²SCAN+rVV10 elastic constants in VASP, 6 runs (99 to 102 atoms): 787 to 1,489 s each on 16 vCPUs (AMD EPYC, Intel Xeon).", "HSE06 levels in VASP, 4 runs (99 atoms): 215 to 330 s each on 16 vCPUs (AMD EPYC, Intel Xeon).", "r²SCAN optical spectrum in VASP, 4 runs (99 atoms): 540 to 811 s each on 16 vCPUs (AMD EPYC, Intel Xeon)."]}